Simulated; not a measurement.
{"formula": "Pd5SbAs", "space_group": "P4/mmm", "property": "surface energy and work function", "of": {"face": "(1 1 2)", "termination": "2 Pd, with PdSbAs at 0.17 Å beneath it as cut"}, "method": {"name": "r²SCAN on a slab", "program": "dft", "known_error": "In our r²SCAN tests, work functions were 0.2 eV too low on average and up to 0.7 (37 faces of 16 crystals), and five elements' mean surface energies within 21% of measurement; compounds' are untested."}, "notes": ["The surface stress is rough: in our test on one face of a metal, it went from 0.8 to 1.9 N/m with the mesh and the thickness.", "The cut breaks 19.3 Pd–Pd (2.86 to 2.97 Å), 11.6 Pd–Sb (2.86 to 2.87 Å) and 7.7 Pd–As (2.51 Å) bonds per nm², for the two new faces together.", "The slab is bare and stoichiometric. A learned potential (PET-OMat) chose its cut and starting positions, from which r²SCAN relaxed it. A reconstruction may have been missed, and no other thickness was tried.", "The values leave out spin–orbit coupling."], "caution": "The crystal's structure or ground state is in some doubt; see the notes after the results.", "values": {"surface_energy_J_per_m2": 0.97, "work_function_eV": 4.79, "tensile_surface_stress_averaged_over_directions_N_per_m": 2.2, "outer_atoms_move_out_from_slab_middle_A": {"Pd": -0.14}}, "structure": {"cell": {"a": 4.043, "c": 7.035}, "sites": [["Pd", "1a", 0, 0, 0], ["Pd", "4i", 0, 0.5, 0.2893], ["Sb", "1c", 0.5, 0.5, 0], ["As", "1b", 0, 0, 0.5]], "relaxed_in": "r²SCAN", "starting_structure": "a calculated one from the Alexandria database", "slab": {"atoms": 35, "thickness_A": 11.1, "surface_cell": {"a": 5.72, "b": 9.07, "gamma": 90.0}}}, "ground_state": {"method": "r²SCAN", "program": "dft", "energy_above_hull_meV_per_atom": 13, "magnetic_order": "none"}, "notes_on_the_results": {"notes": ["The remaining notes are on the crystal's structure and ground state.", "Learned potentials relaxed some other structures of this formula and put them higher, and DFT didn't calculate them, so one may still be lower."]}, "run_times": {"this_property": ["The learned potential PET-OMat, first guess at the structure, which DFT may not use (7 atoms): 10 s on 4 vCPUs (Intel Xeon).", "The learned potential PET-OMat, screening and relaxations of candidate slabs, 3 runs (at most 112 atoms): from 41 s (1 face) to 4.0 min (13 faces) on 16 vCPUs (AMD EPYC), summing to 5.7 min.", "r²SCAN relaxation in a fixed cell, 5 runs (cell with vacuum): from 32 s (28 atoms, 49 k-points, 5 steps) to 92 s (28 atoms, 49 k-points, 7 steps) on 16 vCPUs (Intel Xeon), summing to 5.3 min.", "r²SCAN single point, 7 runs: from 21 s (14 atoms, 952 k-points) to 2.9 min (56 atoms, 56 k-points, cell with vacuum) on 16 vCPUs (Intel Xeon), summing to 8.1 min.", "r²SCAN single point, 2 runs (7 atoms): 59 s (1,904 k-points) and 1.7 min (1,800 k-points) on 4 vCPUs (Intel Xeon).", "Together these used 5.3 vCPU-hours.", "These runs were for 5 cuts of its faces together."]}}